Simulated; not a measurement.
{"formula": "Ba2Pd6GaSb", "space_group": "R-3m", "property": "plasma frequency and Fermi velocity", "method": {"name": "r²SCAN", "program": "The DFT code and BoltzTraP2 26.3.1", "known_error": "In our tests on 28 metals, its plasma frequencies missed the measured ones by 13% in the median and were mostly too high, most of all in the magnets Fe and FeSn, at 1.7 and 2.6 times the measured."}, "notes": ["BoltzTraP2 interpolated the bands from 670 irreducible k-points. The sums over the Fermi surface are at 300 K, without spin–orbit coupling. The plasma frequency is Drude's, unscreened. All electrons are taken to have one mean free path λ, which isn't calculated. Correlations that make electrons heavier are left out."], "caution": "Some of these results are doubtful; see the notes after them.", "structure": {"cell": {"a": 6.884, "c": 17.133}, "sites": [["Ba", "6c", 0, 0, 0.2796], ["Pd", "18h", 0.1313, 0.8687, 0.1137], ["Ga", "3a", 0, 0, 0], ["Sb", "3b", 0, 0, 0.5]], "relaxed_in": "r²SCAN", "starting_structure": "a calculated one from the Alexandria database"}, "values": {"plasma_frequency_eV": 1.05, "rms_fermi_velocity_1e5_m_per_s": 2.52, "resistivity_times_mean_free_path_1e-16_ohm_m2": 147, "lowest_plasma_frequency_eV": 0.81, "highest_plasma_frequency_eV": 1.15, "resistivity_times_mean_free_path_along_best_axis_1e-16_ohm_m2": 131, "resistivity_times_mean_free_path_along_worst_axis_1e-16_ohm_m2": 195}, "ground_state": {"method": "r²SCAN", "program": "dft", "energy_above_hull_meV_per_atom": 64, "magnetic_order": "none"}, "notes_on_the_results": {"notes": ["The plasma frequency is 1.15 eV in the ab plane and 0.81 along c, with a root mean square of 1.05. On their own k-mesh, these sums have 0.16 states per eV and atom at the Fermi level.", "The resistivity times λ is 131 × 10⁻¹⁶ Ω m² in the ab plane and 195 along c, with a harmonic mean of 147.", "In this method it has few carriers, whose number rests on a slight overlap of the bands, so these figures are only rough."]}, "run_times": {"this_property": ["r²SCAN single point with band energies (10 atoms, 6×6×6 k-mesh, bands at 44 k-points): 18 s on 4 vCPUs (AMD EPYC).", "r²SCAN single point with band energies, 6 runs (10 atoms, 6×6×6 k-mesh): from 11 s (bands at 111 k-points) to 26 s (bands at 320 k-points) on 16 vCPUs (AMD EPYC), summing to 1.8 min.", "BoltzTraP2, band interpolation and Boltzmann transport, 4 runs (10 atoms, 4 bands): from 4 s (264 irreducible k-points) to 5 s (111 irreducible k-points) on 4 vCPUs, summing to 18 s.", "Together these used 31 vCPU-minutes."]}}